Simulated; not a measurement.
{"formula": "CsK5Ru2O9", "space_group": "Pnma", "property": "orbital make-up of the electronic states", "method": {"name": "r²SCAN, with Löwdin's projections of the states", "program": "our DFT code", "known_error": "In our tests on 61 crystals, our DFT code and VASP agreed within 0.05 eV on a centre and 1 point on a share nine times in ten, but another choice of orbitals often changes a share by 10 to 60% of itself, and typically moves a centre by 0.1 eV, or by 0.3 for an early metal's d and 0.7 for a metal's p."}, "notes": ["Our DFT code projects the states on free atoms' orbitals, made orthogonal by Löwdin's method, and our own script averages over energy, so counts and shares are approximate.", "A shell's centre is the mean energy of the middle 80% of its filled states, over all its element's atoms, and its marks are the means around their 10% and 90% points. Its count includes its share of the bonds, so a formally empty shell has one too.", "What a shell has below the lowest energy that is counted, as in the 2s bands of N, O and F, is left out, so its count can be short.", "Energies are from the valence-band top, and states are counted down to −12 eV, or −17 for Cs 5p and K 3p. A shell may have gaps between its marks, so its centre is a mean and needn't be a level. Weight in a distant band can pull a mark far out, and the centre too.", "The shares of the highest filled and the lowest empty state are means over any states that are degenerate with them. Those within 0.3 eV can differ, since a flatter band nearby can outweigh that state.", "The rest of the states lies in shells that aren't named, such as most elements' outer s, or in no orbital, as between the atoms. Most metals' empty p shells aren't projected on, so their neighbours' counts and shares take in part of that weight.", "The empty d shell of Cs isn't projected on, so the other atoms' shares take in part of that weight.", "These states are calculated without spin–orbit coupling, which would split Cs 5p.", "The remaining notes are on the crystal's structure and ground state.", "r²SCAN can choose the wrong magnetic order, or give one to a crystal that really has none."], "caution": "The crystal's structure or ground state is in some doubt; see the notes after the results.", "structure": {"cell": {"a": 17.025, "b": 8.223, "c": 9.077}, "sites": [["Cs", "4c", 0.2277, 0.25, 0.2436], ["K", "4c", 0.4784, 0.25, 0.7469], ["K", "8d", 0.0998, 0.0036, 0.5343], ["K", "8d", 0.1026, 0.5128, 0.9785], ["Ru", "4c", 0.0069, 0.25, 0.2517], ["Ru", "4c", 0.2457, 0.25, 0.8002], ["O", "4c", 0.0026, 0.25, 0.4657], ["O", "4c", 0.0102, 0.25, 0.038], ["O", "4c", 0.1469, 0.25, 0.736], ["O", "4c", 0.3144, 0.25, 0.6558], ["O", "4c", 0.4002, 0.25, 0.2538], ["O", "8d", 0.0596, 0.0599, 0.2551], ["O", "8d", 0.2439, 0.5777, 0.4176]], "relaxed_in": "r²SCAN", "starting_structure": "a calculated one from the Materials Project"}, "values": {"filled_shells": {"Cs 5p": {"electrons_per_atom": 5.9, "centre_eV": -8.92, "lower_mark_eV": -9.0, "upper_mark_eV": -8.4}, "K 3p": {"electrons_per_atom": 5.9, "centre_eV": -13.25, "lower_mark_eV": -13.5, "upper_mark_eV": -13.1}, "Ru 4d": {"electrons_per_atom": 5.4, "centre_eV": -5.66, "lower_mark_eV": -7.1, "upper_mark_eV": -1.2}, "O 2p": {"electrons_per_atom": 4.9, "centre_eV": -3.41, "lower_mark_eV": -6.3, "upper_mark_eV": -1.0}}, "shares_within_0.3_eV_of_the_valence_band_top_percent": {"O 2p": 57, "Ru 4d": 37, "the rest": 6}, "shares_within_0.3_eV_of_the_conduction_band_bottom_percent": {"Ru 4d": 49, "O 2p": 46, "the rest": 5}, "shares_of_the_highest_filled_state_percent": {"O 2p": 58, "Ru 4d": 37, "the rest": 5}, "shares_of_the_lowest_empty_state_percent": {"Ru 4d": 49, "O 2p": 45, "the rest": 6}}, "ground_state": {"method": "r²SCAN", "program": "our DFT code", "energy_above_hull_meV_per_atom": 0, "magnetic_order": "antiferromagnetic", "kind_of_order_is_decided_in_this_method": false}, "notes_on_the_results": {"notes": ["The highest energy at which Cs 5p holds most of the states is −8.81 eV, and the next band begins 1.60 eV above that. The highest energy at which K 3p holds most of the states is −13.01 eV, and the next band begins 3.95 eV above that.", "The remaining notes are on the crystal's structure and ground state.", "The magnetic order is undecided, since the lowest states are too close to rank with confidence.", "Without a U, the gap in r²SCAN of a compound with moments on an open d shell can be several times too narrow.", "The ground state leaves out spin–orbit coupling, which is strong on Ru, and can change or remove the moments, and with them the order and any gap."]}, "run_times": {"this_property": ["Our DFT code, r²SCAN single point with density of states (68 atoms, 48 k-points, 168-point k-mesh for the density of states, spin-polarised): 32 min on 16 vCPUs (Intel Xeon)."]}}